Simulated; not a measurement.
{"formula": "C12H8MnN6O5", "space_group": "P-1", "property": "band gap", "method": {"name": "HSE06, without phonons or spin–orbit coupling", "program": "dft", "known_error": "In our tests on eight chalcogenides of divalent manganese, HSE06 missed the measured gap by 0.3 eV on average, and was about 1 eV too narrow in the one oxide."}, "notes": ["Excitations within a partly filled d shell can absorb light far below this gap.", "Coordinates of k are in the reciprocal axes of the conventional cell.", "The remaining notes are on the crystal's structure and ground state.", "r²SCAN+rVV10 can choose the wrong magnetic order, or give one to a crystal that really has none."], "structure": {"cell": {"a": 8.728, "b": 9.268, "c": 9.59, "alpha": 108.76, "beta": 109.89, "gamma": 105.22}, "sites": [["Mn", "2i", 0.1215, 0.2981, 0.4875], ["C", "2i", 0.0669, 0.6093, 0.1694], ["C", "2i", 0.1167, 0.4831, 0.9341], ["C", "2i", 0.1306, 0.7067, 0.3525], ["C", "2i", 0.1437, 0.2628, 0.1578], ["C", "2i", 0.182, 0.5913, 0.0999], ["C", "2i", 0.2367, 0.671, 0.7198], ["C", "2i", 0.3205, 0.9466, 0.9438], ["C", "2i", 0.3775, 0.254, 0.3127], ["C", "2i", 0.3789, 0.8414, 0.8574], ["C", "2i", 0.3798, 0.1163, 0.6385], ["C", "2i", 0.4352, 0.1002, 0.0819], ["C", "2i", 0.4901, 0.6193, 0.2465], ["O", "2i", 0.0023, 0.9835, 0.6838], ["O", "2i", 0.0218, 0.7627, 0.3886], ["O", "2i", 0.0766, 0.6534, 0.6683], ["O", "2i", 0.2745, 0.7239, 0.4536], ["O", "2i", 0.286, 0.5554, 0.6765], ["N", "2i", 0.1973, 0.1902, 0.0532], ["N", "2i", 0.2492, 0.3035, 0.3187], ["N", "2i", 0.3492, 0.1871, 0.1547], ["N", "2i", 0.3493, 0.2556, 0.6492], ["N", "2i", 0.3705, 0.6815, 0.1991], ["N", "2i", 0.4516, 0.8516, 0.2725], ["H", "2i", -0.0053, 0.0712, 0.6488], ["H", "2i", 0.0274, 0.2892, 0.1194], ["H", "2i", 0.0673, 0.0456, 0.8047], ["H", "2i", 0.208, 0.4719, 0.8821], ["H", "2i", 0.1785, 0.9034, 0.9035], ["H", "2i", 0.276, -0.0096, 0.568], ["H", "2i", 0.4588, 0.4879, 0.2061], ["H", "2i", 0.4895, 0.2633, 0.4147]], "relaxed_in": "r²SCAN+rVV10", "starting_structure": "a measured one from the Crystallography Open Database"}, "values": {"band_gap_eV": 3.18, "gap_type": "direct", "valence_top_at": "zone-boundary point k = (0.5, 0.5, −0.5)", "conduction_bottom_at": "zone-boundary point k = (0.5, 0.5, −0.5)", "least_direct_gap_eV": 3.18}, "ground_state": {"method": "r²SCAN+rVV10", "program": "dft", "energy_above_hull_meV_per_atom": 229, "band_gap_eV": 1.65, "magnetic_order": "antiferromagnetic"}, "notes_on_the_results": {"notes": ["The valence bands are as high at the zone-boundary point k = (0.5, 0, −0.5), to within 0.01 eV."]}, "run_times": {"this_property": ["HSE06 single point with band energies (64 atoms, 18 k-points, bands at 6 k-points, spin-polarised): 2.2 min on 32 vCPUs (AMD EPYC)."]}}